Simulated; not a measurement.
{"formula": "AgF", "space_group": "P6_3/mmc", "property": "Seebeck coefficient against doping and temperature", "of": {"carriers": "electrons"}, "method": {"name": "Boltzmann equation at a constant relaxation time, on HSE06's bands with spin–orbit coupling, as our own script fitted them to its levels and r²SCAN's", "program": "The DFT code and BoltzTraP2 26.3.1", "known_error": "In our tests on 16 doped crystals with gaps under 1 eV in r²SCAN, it missed 66 measured coefficients by 20 μV/K in the median, and nine in ten by under 70."}, "notes": ["BoltzTraP2 interpolated the bands from 139 k-points that symmetry leaves distinct, and misses further points near the edges by about 1 meV.", "Each mass is that of one parabolic band with as many electrons and the same conductivity or Seebeck coefficient.", "The values without an axis are for grains of all orientations side by side.", "While one sign of carrier conducts, the coefficient depends on how the relaxation time changes with energy, and not on its length. The second set of values has scattering in proportion to the density of states, which in doped crystals missed measurements by more, nearly always falling short, and sometimes had the wrong sign.", "The highest power factor is sought among the dopings of 10¹⁷ to 10²¹ per cm³ that give the coefficient the carriers' own sign, and leave the Fermi level within 0.5 eV of the gap.", "Doping only moves the Fermi level in the static crystal's bands, which is crude at 10²¹ per cm³. Phonon drag and polarons are left out, and whether the crystal can be so doped or so heated isn't calculated.", "The remaining notes are on the crystal's structure and ground state.", "r²SCAN puts Cu's and Ag's filled d levels too high, so such a compound's gap is typically 1 to 2 eV too narrow, and can close."], "caution": "Some of these results are doubtful; see the notes after them.", "values": {"net_doping_per_cm3": [1e+18, 1e+19, 1e+20, 1e+21], "seebeck_coefficient_microvolt_per_K": {"300 K": [-386, -198, -61, null], "600 K": [-477, -282, -112, null], "900 K": [-530, -334, -152, null]}, "seebeck_coefficient_with_scattering_by_density_of_states_microvolt_per_K": {"300 K": [-338, -156, -41, null], "600 K": [-430, -237, -80, null], "900 K": [-482, -287, -112, null]}, "seebeck_coefficient_by_axis_microvolt_per_K": {"a": {"300 K": [-386, -197, -61, null], "600 K": [-476, -281, -111, null], "900 K": [-529, -333, -151, null]}, "c": {"300 K": [-387, -198, -63, null], "600 K": [-479, -284, -114, null], "900 K": [-532, -336, -153, null]}}, "conductivity_over_relaxation_time_1e18_per_ohm_m_s": {"300 K": [0.064, 0.63, 6.2, null], "600 K": [0.063, 0.62, 6.1, null], "900 K": [0.062, 0.61, 6.0, null]}, "conductivity_over_relaxation_time_by_axis_1e18_per_ohm_m_s": {"a": {"300 K": [0.061, 0.61, 5.9, null], "600 K": [0.06, 0.6, 5.8, null], "900 K": [0.059, 0.58, 5.7, null]}, "c": {"300 K": [0.069, 0.68, 6.8, null], "600 K": [0.068, 0.68, 6.7, null], "900 K": [0.067, 0.67, 6.7, null]}}, "undoped_seebeck_coefficient_microvolt_per_K": {"900 K": -581}, "undoped_seebeck_coefficient_with_scattering_by_density_of_states_microvolt_per_K": {"900 K": -769}, "undoped_seebeck_coefficient_by_axis_microvolt_per_K": {"a": {"900 K": -713}, "c": {"900 K": -390}}, "undoped_conductivity_over_relaxation_time_1e18_per_ohm_m_s": {"900 K": 0.0024}, "undoped_conductivity_over_relaxation_time_by_axis_1e18_per_ohm_m_s": {"a": {"900 K": 0.0021}, "c": {"900 K": 0.0029}}, "undoped_carriers_of_each_sign_per_cm3": {"900 K": 3.4e+16}, "fermi_level_above_the_conduction_band_bottom_eV": {"300 K": [-0.05, 0.02, 0.17, null], "600 K": [-0.16, -0.03, 0.16, null], "900 K": [-0.28, -0.1, 0.14, null]}, "conductivity_mass_in_electron_masses": {"300 K": [0.44, 0.44, 0.46, null], "600 K": [0.45, 0.45, 0.46, null], "900 K": [0.46, 0.46, 0.47, null]}, "seebeck_mass_in_electron_masses": {"300 K": [0.43, 0.44, 0.45, null], "600 K": [0.44, 0.44, 0.45, null], "900 K": [0.44, 0.44, 0.45, null]}, "highest_power_factor_over_relaxation_time_1e10_W_per_m_K2_s": {"300 K": 2.8, "600 K": 7.8, "900 K": 14}, "doping_at_that_power_factor_per_cm3": {"300 K": 3e+19, "600 K": 7e+19, "900 K": 1e+20}, "seebeck_coefficient_at_that_power_factor_microvolt_per_K": {"300 K": -128, "600 K": -132, "900 K": -139}, "gap_of_these_bands_eV": 1.43}, "structure": {"cell": {"a": 3.155, "c": 6.577}, "sites": [["Ag", "2c", "1/3", "2/3", 0.25], ["F", "2a", 0, 0, 0]], "relaxed_in": "r²SCAN", "starting_structure": "a calculated one from the Materials Cloud three-dimensional crystals database, as copied in the data set Massive Atomic Diversity"}, "ground_state": {"method": "r²SCAN", "program": "dft", "energy_above_hull_meV_per_atom": 0, "magnetic_order": "none"}, "notes_on_the_results": {"notes": ["The bands are r²SCAN's, corrected by a fit to HSE06's own levels at 56 k-points. Near the edges the fit misses a point that is left out of it by about 4 meV, on average.", "The bands have a gap of 1.43 eV, against a gap of 0.15 eV in r²SCAN with spin–orbit coupling.", "Within 0.3 eV of their bottom, the conduction bands have minima at Γ (one valley).", "The undoped values hang on the gap, and the coefficient above all on the assumption that electrons and holes have the same relaxation time. At 900 K they hold only for a perfect crystal, since a real one's defects can outnumber so few carriers. At 900 K the coefficient can be tens of μV/K off, since the sums count no state over 18 kT from the Fermi level. At 300 and 600 K the gap is too wide for the sums to give them.", "A null Seebeck coefficient at one doping is where the Fermi level would lie over 0.5 eV beyond the gap, which wasn't calculated."]}, "run_times": {"this_property": ["r²SCAN+SOC single point with band energies, 5 runs (4 atoms, 405 k-points): from 8 s (bands at 6 k-points) to 16 s (bands at 100 k-points) on 4 vCPUs (AMD EPYC), summing to 58 s.", "Gaussian-process model of a hybrid's correction to the bands, 3 runs: 1 to 2 s each on 4 vCPUs (AMD EPYC), summing to 5 s.", "HSE06+SOC single point with band energies, 2 runs (4 atoms, 196 k-points, light settings): 40 s (bands at 14 k-points) and 44 s (bands at 18 k-points) on 16 vCPUs (AMD EPYC).", "BoltzTraP2, band interpolation and Boltzmann transport (4 atoms, 7 bands, 139 irreducible k-points): 9 s on 4 vCPUs (AMD EPYC).", "BoltzTraP2, band interpolation and search for valleys (4 atoms, 7 bands, 139 irreducible k-points): 3 s on 4 vCPUs (AMD EPYC).", "Together these used 27 vCPU-minutes."]}}